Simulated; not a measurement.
{"formula": "La2Ni4AuAs3", "space_group": "P-4m2", "property": "Bader charges", "method": {"name": "r²SCAN, with Bader's analysis of the density", "program": "our DFT code", "known_error": "In our tests on over 100 crystals, our DFT code's and VASP's mean charges of an element differed by 0.01 e in the median, and by about 0.3 e at most, in perchlorates, where our DFT code's match a calculation with all the electrons."}, "notes": ["Sites are numbered by element in the order of the structure's list, and are given only where an element's atoms differ by 0.05 e or more.", "A Bader charge is not an oxidation state: in a salt it's usually smaller, and in an alloy it also counts how the atoms share the space.", "Our own script averages the atoms' charges, and gives any maximum of the density on a bond between two like atoms of a non-metal or metalloid to those atoms.", "Electrons between the atoms, as in an electride, count as an atom's unless the density has a maximum there.", "The values leave out spin–orbit coupling."], "structure": {"cell": {"a": 4.253, "c": 9.603}, "sites": [["La", "2g", 0, 0.5, 0.2409], ["Ni", "1a", 0, 0, 0], ["Ni", "1b", 0.5, 0.5, 0], ["Ni", "2g", 0, 0.5, 0.6302], ["Au", "1c", 0.5, 0.5, 0.5], ["As", "1d", 0, 0, 0.5], ["As", "2g", 0, 0.5, 0.8748]], "relaxed_in": "r²SCAN", "starting_structure": "a calculated one from the Alexandria database"}, "values": {"mean_charges_e": {"La": 1.59, "Ni": -0.1, "Au": -0.66, "As": -0.7}, "charges_of_unlike_sites_e": {"As1": -0.53, "As2": -0.79}, "mean_basin_volumes_Å3": {"La": 20.4, "Ni": 13.3, "Au": 20.5, "As": 19.7}}, "ground_state": {"method": "r²SCAN", "program": "our DFT code", "energy_above_hull_meV_per_atom": 52, "magnetic_order": "none"}, "run_times": {"this_property": ["Our DFT code, r²SCAN single point with Bader charges (10 atoms, 512 k-points): 57 s on 4 vCPUs (AMD EPYC)."]}}